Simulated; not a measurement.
{"formula": "Ba8Ag2AuN", "space_group": "P2/m", "property": "magnetic ground state among collinear orders", "method": {"name": "r²SCAN", "program": "dft", "known_error": "On metals with no moment on V to Ni or in an f shell in our tests, it told rightly whether a magnet has a net moment or is an antiferromagnet in 4 of 7, gave moments to 7 of 18 that have no magnetic order, and made weak magnets' moments several times too large. Its competing phases and elements may have used any of our builds. Put on one zero, their energies agreed within 0.13 meV per atom in nine of ten, but about one magnetic run in fifty ended in another state."}, "notes": ["The values with spin–orbit coupling rest on a further run, with no atom moved and the spins started along c. All the others leave it out.", "The polarisation is averaged over about 0.1 eV.", "r²SCAN can give a metal moments that are too large, or that the real one lacks, and can choose the wrong order."], "caution": "Some of these results are doubtful; see the notes after them.", "values": {"magnetic_order": "ferromagnetic", "kind_of_order_is_decided_in_this_method": false, "net_moment_μB_per_formula_unit": 0.58, "magnetisation_T": 0.013, "spin_polarisation_at_fermi_level_percent": 18, "with_spin_orbit": {"net_spin_moment_μB_per_formula_unit": 0.62}, "without_it_on_the_same_k_points": {"net_spin_moment_μB_per_formula_unit": 0.65}, "list_of_orders": [{"order": "parallel spins", "energy_meV_per_magnetic_atom": 0}, {"order": "no moments", "energy_meV_per_magnetic_atom": 28}]}, "structure": {"cell": {"a": 7.566, "b": 9.215, "c": 7.758, "beta": 91.17}, "sites": [["Ba", "2m", 0.2221, 0, 0.8239], ["Ba", "2n", 0.2668, 0.5, 0.7679], ["Ba", "4o", 0.2948, 0.2804, 0.3333], ["Ag", "2i", 0, 0.2839, 0], ["Au", "1g", 0.5, 0, 0.5], ["N", "1h", 0.5, 0.5, 0.5]], "relaxed_in": "r²SCAN", "starting_structure": "a calculated one from the Alexandria database"}, "ground_state": {"method": "r²SCAN", "program": "dft", "energy_above_hull_meV_per_atom": 66}, "notes_on_the_results": {"notes": ["By their coarse meshes of k-points, the list's energies can be several meV off.", "The magnetic order is undecided, since no order with opposed spins was tried. The values are for parallel spins. The moment lies between the atoms.", "This is the lowest state found from two collinear starts. The list's distances and energies, per Au, are from rougher runs with fewer k-points, on the structure relaxed from parallel spins. With the two compared states relaxed and with the full k-points, the best other state lies 14.8 meV per Au higher. Most of the moment lies outside the spheres of the atoms that count as magnetic, so these energies aren't couplings between those atoms' spins."]}}